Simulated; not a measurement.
{"formula": "Sc5TiPd6", "space_group": "Immm", "property": "Bader charges", "method": {"name": "r²SCAN, with Bader's analysis of the density", "program": "our DFT code", "known_error": "In our tests on over 100 crystals, our DFT code's and VASP's mean charges of an element differed by 0.01 e in the median, and by about 0.3 e at most, in perchlorates, where our DFT code's match a calculation with all the electrons."}, "notes": ["Sites are numbered by element in the order of the structure's list, and are given only where an element's atoms differ by 0.05 e or more.", "A Bader charge is not an oxidation state: in a salt it's usually smaller, and in an alloy it also counts how the atoms share the space.", "Our own script averages the atoms' charges, and gives any maximum of the density on a bond between two like atoms of a non-metal or metalloid to those atoms.", "Electrons between the atoms, as in an electride, count as an atom's unless the density has a maximum there."], "structure": {"cell": {"a": 4.618, "b": 6.567, "c": 13.898}, "sites": [["Sc", "2a", 0, 0, 0], ["Sc", "4i", 0, 0, 0.3309], ["Sc", "4j", 0.5, 0, 0.1656], ["Ti", "2d", 0.5, 0, 0.5], ["Pd", "4h", 0, 0.2319, 0.5], ["Pd", "8l", 0, 0.2603, 0.1582]], "relaxed_in": "r²SCAN", "starting_structure": "a calculated one from the Alexandria database"}, "values": {"mean_charges_e": {"Sc": 1.6, "Ti": 1.46, "Pd": -1.58}, "charges_of_unlike_sites_e": {"Pd1": -1.5, "Pd2": -1.61}, "mean_basin_volumes_Å3": {"Sc": 10.9, "Ti": 10.5, "Pd": 24.3}}, "ground_state": {"method": "r²SCAN", "program": "our DFT code", "energy_above_hull_meV_per_atom": 29, "magnetic_order": "none"}, "run_times": {"this_property": ["Our DFT code, r²SCAN single point with Bader charges (12 atoms, 432 k-points): 13 s on 16 vCPUs (AMD EPYC)."]}}